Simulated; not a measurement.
{"formula": "C20H36Cl2CuN12O8", "space_group": "P-1", "property": "orbital make-up of the electronic states", "method": {"name": "r²SCAN+rVV10, with Löwdin's projections of the states", "program": "our DFT code", "known_error": "In our tests on 61 crystals, our DFT code and VASP agreed within 0.05 eV on a centre and 1 point on a share nine times in ten, but another choice of orbitals often changes a share by 10 to 60% of itself, and typically moves a centre by 0.1 eV, or by 0.3 for an early metal's d and 0.7 for a metal's p."}, "notes": ["Our DFT code projects the states on free atoms' orbitals, made orthogonal by Löwdin's method, and our own script averages over energy, so counts and shares are approximate.", "A shell's centre is the mean energy of the middle 80% of its filled states, over all its element's atoms, and its marks are the means around their 10% and 90% points. Its count includes its share of the bonds, so a formally empty shell has one too.", "Energies are from the valence-band top, and states are counted down to −12 eV. A shell may have gaps between its marks, so its centre is a mean and needn't be a level. Weight in a distant band can pull a mark far out, and the centre too.", "The shares of the highest filled and the lowest empty state are means over any states that are degenerate with them. Those within 0.3 eV can differ, since a flatter band nearby can outweigh that state.", "The rest of the states lies in shells that aren't named, such as most elements' outer s, or in no orbital, as between the atoms. Most metals' empty p shells aren't projected on, so their neighbours' counts and shares take in part of that weight.", "The remaining notes are on the crystal's structure and ground state.", "Without a U, the gap in r²SCAN+rVV10 of a compound with moments on an open d shell can be several times too narrow.", "r²SCAN+rVV10 can choose the wrong magnetic order, or give one to a crystal that really has none."], "caution": "Some of these results are doubtful; see the notes after them.", "structure": {"cell": {"a": 7.798, "b": 8.112, "c": 12.248, "alpha": 92.48, "beta": 101.83, "gamma": 111.02}, "sites": [["Cu", "1a", 0, 0, 0], ["C", "2i", 0.0952, 0.2159, 0.8028], ["C", "2i", 0.1819, 0.1995, 0.4864], ["C", "2i", 0.1916, 0.3697, 0.2182], ["C", "2i", 0.2135, 0.3245, 0.4005], ["C", "2i", 0.1993, 0.5, 0.0738], ["C", "2i", 0.2603, 0.1576, 0.8073], ["C", "2i", 0.2778, 0.509, 0.4345], ["C", "2i", 0.2964, 0.6265, 0.3565], ["C", "2i", 0.3634, 0.1555, 0.926], ["C", "2i", 0.3669, 0.8225, 0.3824], ["O", "2i", 0.2236, 0.6803, 0.8283], ["O", "2i", 0.2337, 0.7527, 0.6435], ["O", "2i", 0.3855, 0.564, 0.7217], ["O", "2i", 0.4899, 0.128, 0.2097], ["N", "2i", 0.0555, 0.9082, 0.1513], ["N", "2i", 0.1609, 0.3368, 0.1065], ["N", "2i", 0.1734, 0.2556, 0.2939], ["N", "2i", 0.2477, 0.5511, 0.2479], ["N", "2i", 0.2515, 0.0075, 0.9793], ["N", "2i", 0.2518, 0.6353, 0.1547], ["H", "2i", 0.0334, 0.1561, 0.4898], ["H", "2i", 0.0383, 0.2298, 0.7155], ["H", "2i", 0.1205, 0.0243, 0.206], ["H", "2i", 0.1532, 0.8522, 0.1497], ["H", "2i", 0.1441, 0.3477, 0.8502], ["H", "2i", 0.19, 0.5252, -0.0128], ["H", "2i", 0.2099, 0.0819, 0.4635], ["H", "2i", 0.2133, 0.0264, 0.7584], ["H", "2i", 0.2304, 0.8897, 0.9346], ["H", "2i", 0.2679, 0.2645, 0.5697], ["H", "2i", 0.266, 0.876, 0.3383], ["H", "2i", 0.3114, 0.5588, 0.5226], ["H", "2i", 0.3316, 0.0146, 0.0576], ["H", "2i", 0.3604, 0.2524, 0.7678], ["H", "2i", 0.3919, 0.8569, 0.4727], ["H", "2i", 0.3937, 0.2795, 0.9789], ["H", "2i", 0.4983, 0.145, 0.9241], ["H", "2i", 0.4967, 0.8867, 0.3542], ["Cl", "2i", 0.3383, 0.7167, 0.7455]], "relaxed_in": "r²SCAN+rVV10", "starting_structure": "a measured one from the Crystallography Open Database"}, "values": {"filled_shells": {"Cu 3d": {"electrons_per_atom": 9.3, "centre_eV": -2.27, "lower_mark_eV": -4.4, "upper_mark_eV": -1.0}, "C 2p": {"electrons_per_atom": 2.7, "centre_eV": -6.15, "lower_mark_eV": -9.5, "upper_mark_eV": -3.1}, "O 2p": {"electrons_per_atom": 4.6, "centre_eV": -4.51, "lower_mark_eV": -9.1, "upper_mark_eV": -2.3}, "N 2p": {"electrons_per_atom": 3.5, "centre_eV": -5.64, "lower_mark_eV": -10.1, "upper_mark_eV": -2.2}, "H 1s": {"electrons_per_atom": 0.6, "centre_eV": -6.34, "lower_mark_eV": -9.9, "upper_mark_eV": -3.7}, "Cl 3p": {"electrons_per_atom": 1.4, "centre_eV": -9.2, "lower_mark_eV": -9.5, "upper_mark_eV": -7.3}}, "shares_within_0.3_eV_of_the_valence_band_top_percent": {"N 2p": 49, "Cu 3d": 31, "H 1s": 7, "C 2p": 4, "the rest": 9}, "shares_within_0.3_eV_of_the_conduction_band_bottom_percent": {"Cu 3d": 54, "N 2p": 31, "H 1s": 4, "C 2p": 2, "the rest": 9}, "shares_of_the_highest_filled_state_percent": {"N 2p": 49, "Cu 3d": 30, "H 1s": 7, "C 2p": 5, "the rest": 9}, "shares_of_the_lowest_empty_state_percent": {"Cu 3d": 55, "N 2p": 30, "H 1s": 4, "C 2p": 2, "the rest": 9}, "other_spins_edge_below_the_valence_band_top_eV": 0.75, "other_spins_edge_above_the_conduction_band_bottom_eV": 0.44, "top_and_bottom_have_opposite_spins": true}, "ground_state": {"method": "r²SCAN+rVV10", "program": "our DFT code", "energy_above_hull_meV_per_atom": 393, "magnetic_order": "ferromagnetic", "kind_of_order_is_decided_in_this_method": false}, "notes_on_the_results": {"notes": ["What a shell has below the lowest energy that is counted, as in the 2s bands of N, O and F, is left out, so its count can be short. That limit may run through a band here, so the marks and centres of N 2p may depend on it.", "The remaining notes are on the crystal's structure and ground state.", "Its volume ends 8% smaller than in the measured structure from which it began. The calculation leaves out thermal and zero-point expansion.", "The magnetic order is undecided, since the lowest states are too close to rank with confidence. The spins lie 7.8 Å or more apart and hardly couple, so they would be paramagnetic at all but the lowest temperatures.", "The gap depends on the order: in r²SCAN+rVV10 and on the same k-points, another state, with opposed spins and no net moment, has a gap that is 0.09 eV wider."]}, "run_times": {"this_property": ["Our DFT code, r²SCAN+rVV10 single point with density of states (79 atoms, 48 k-points, 320-point k-mesh for the density of states, spin-polarised): 10 min on 16 vCPUs (Intel Xeon)."]}}